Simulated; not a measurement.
{"formula": "Ti6Nb3Au", "space_group": "P2_1/m", "property": "orbital make-up of the electronic states", "method": {"name": "r²SCAN, with Löwdin's projections of the states", "program": "our DFT code", "known_error": "In our tests on 61 crystals, our DFT code and VASP agreed within 0.05 eV on a centre and 1 point on a share nine times in ten, but another choice of orbitals often changes a share by 10 to 60% of itself, and typically moves a centre by 0.1 eV, or by 0.3 for an early metal's d and 0.7 for a metal's p."}, "notes": ["Our DFT code projects the states on free atoms' orbitals, made orthogonal by Löwdin's method, and our own script averages over energy, so counts and shares are approximate.", "A shell's centre is the mean energy of the middle 80% of its filled states, over all its element's atoms, and its marks are the means around their 10% and 90% points. Its count includes its share of the bonds, so a formally empty shell has one too.", "Energies are from the Fermi level, and states are counted down to −12 eV, or −17 for Ti 3d and Nb 4d. A shell may have gaps between its marks, so its centre is a mean and needn't be a level. Weight in a distant band can pull a mark far out, and the centre too.", "Densities of states are of both spins, and are converged to about 5%, except beside narrow peaks and in dips. Those at the Fermi level are averaged over about 0.1 eV, so beside a steep edge they take in its tail.", "The rest of the states lies in shells that aren't named, such as most elements' outer s, or in no orbital, as between the atoms. Most metals' empty p shells aren't projected on, so their neighbours' counts and shares take in part of that weight.", "These states are calculated without spin–orbit coupling, which would split Au 5d.", "The remaining notes are on the crystal's structure and ground state.", "r²SCAN can give a metal moments that are too large, or that the real one lacks, and can choose the wrong order."], "structure": {"cell": {"a": 7.971, "b": 4.599, "c": 9.901, "beta": 107.02}, "sites": [["Ti", "2e", 0.0476, 0.25, 0.4034], ["Ti", "2e", 0.2468, 0.25, 0.9939], ["Ti", "2e", 0.3472, 0.25, 0.3063], ["Ti", "2e", 0.4403, 0.25, 0.607], ["Ti", "2e", 0.6552, 0.25, 0.2001], ["Ti", "2e", 0.8568, 0.25, 0.8046], ["Nb", "2e", 0.1492, 0.25, 0.7021], ["Nb", "2e", 0.7356, 0.25, 0.5006], ["Nb", "2e", 0.9587, 0.25, 0.1042], ["Au", "2e", 0.5568, 0.25, 0.8958]], "relaxed_in": "r²SCAN", "starting_structure": "a calculated one from the Alexandria database"}, "values": {"filled_shells": {"Ti 3d": {"electrons_per_atom": 2.9, "centre_eV": -1.25, "lower_mark_eV": -3.1, "upper_mark_eV": -0.3}, "Nb 4d": {"electrons_per_atom": 4.5, "centre_eV": -1.54, "lower_mark_eV": -2.9, "upper_mark_eV": -0.4}, "Au 5d": {"electrons_per_atom": 9.5, "centre_eV": -5.42, "lower_mark_eV": -5.8, "upper_mark_eV": -4.3}}, "states_at_the_fermi_level_per_eV_per_atom": 1.08, "mean_states_per_eV_per_atom_in_ranges_from_the_fermi_level": {"−1.5 to 0 eV": 1.34, "−0.3 to 0 eV": 1.15, "0 to 0.3 eV": 1.19, "0 to 1.5 eV": 1.0}, "shares_at_the_fermi_level_percent": {"Ti 3d": 58, "Nb 4d": 25, "Au 5d": 1, "the rest": 16}, "states_at_the_fermi_level_per_eV_per_atom_of_its_element": {"Ti 3d": 1.05, "Nb 4d": 0.88, "Au 5d": 0.15}}, "ground_state": {"method": "r²SCAN", "program": "our DFT code", "energy_above_hull_meV_per_atom": 85, "magnetic_order": "antiferromagnetic"}, "notes_on_the_results": {"notes": ["Within 1.5 eV of the Fermi level the density of states, per eV and atom and averaged over about 0.1 eV, is highest (1.64) at −0.55 eV. It stays above half of that from −2.78 to +1.18 eV, which reaches beyond those 1.5 eV. Within 1.5 eV of the Fermi level it is lowest (0.64) at +1.35 eV."]}, "run_times": {"this_property": ["Our DFT code, r²SCAN single point with density of states (40 atoms, 96 k-points, 490-point k-mesh for the density of states, spin-polarised): 13 min on 16 vCPUs (Intel Xeon)."]}}